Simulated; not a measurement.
{"material": "amorphous B₀.₈Nb₀.₂O₁.₇ on Si", "family": "amorphous insulators on silicon, germanium and other cubic channels", "design": {"channel": "Si", "host": "B", "guest": "Nb", "share": 0.2, "nitrogen": 0}, "what": "one periodic stack of amorphous B₀.₈Nb₀.₂O₁.₇ and Si(001), with two interfaces", "formula": "Nb10B40O101Si88", "method": "A stack is periodic, with two abrupt interfaces on Si(001), and has no native oxide, interlayer, hydrogen or fixed charge. The insulator has just enough extra anions to take the electrons of the faces' cut bonds. The insulator was melted and quenched between the faces by the learned potential PET-MAD, with every mass set to 25 u, under restraints that keep the channel whole, its back bonds free of anions, the anions apart and the film unpolarised. Then r²SCAN relaxed it for up to about eight steps at one k-point, with the channel's inner planes held, and lined up the two sides by the potentials at their atoms. The insulator's edges are medians over 6 cells of the glass alone, which PET-MAD quenched and r²SCAN relaxed. They are from PBE0 with 1/ε∞ of exact exchange, in one snapshot of PET-MAD's zero-point and 300 K vibrations. The channel's edges are HSE06's at r²SCAN's lattice, with the valence edge raised as spin–orbit coupling raises r²SCAN's. The code is our DFT code, but for the channel's lattice and spin–orbit shift and the glass's ε∞, which are VASP's.", "check_against_measurements": {"summary": "This method failed its check, against internal photoemission from one group on 12 channels and photoemission from seven groups on silicon. Between channels, a change in the insulator's conduction edge over the channel's valence edge was 0.68 eV off (root mean square), where 0.5 was allowed and predicting no change gives 0.70. A change of insulator was 0.69 eV off for electrons, against 0.64, and 0.87 for holes, against 0.92. Without silica, both were about twice as far off as predicting no change. Against internal photoemission, the conduction edges of insulators other than silica lay 0.5 eV too low on silicon, on average, and 0.5 eV too high on germanium. Barriers for holes were 0.7 eV too high on average, and Al₂O₃'s and HfO₂'s on silicon 0.9 to 2.3 eV too high. Nine of the alloy channels weren't compared, SiGe among them. The channel's gap, which the barrier for electrons subtracts, is unchecked, as are the density, the permittivity and the bonds.", "properties": {}}, "caveats": ["The potential feels no long-range field, and it sets where the ions near the interface end up, and so the interface's dipole. Melting eight pairs again in r²SCAN moved their mean barriers by up to 0.7 eV, and the standard errors leave that out.", "A stack has a gap if r²SCAN gives it over 0.3 eV at its one k-point. The others are averaged in, and the mean is unsound if they are the majority.", "By our own rule, a cell is partly crystallised if its cations' strongest Bragg peak is over half a perfect crystal's. Glassy ones have 0.15 to 0.4 of it, and some lie between.", "The hybrid's gaps of these glasses can miss those of real films by about 2 eV either way. Silica's is 9.9 eV against a measured 8.9 (Afanas'ev and Stesmans, 2000)."], "this_stack": {"electron_barrier_ev": null, "hole_barrier_ev": null, "r2scan_gap_at_one_k_point_ev": 0.041}, "mean_of_all_stacks": {"electron_barrier_ev": null, "hole_barrier_ev": null, "percent_with_a_gap": 30.0}, "partly_crystallised": false, "strongest_bragg_peak_of_the_cations": 0.169, "mean_atom_of_the_channel_faces": {"bonds_to_insulator_anions": 2.062, "bonds_to_insulator_cations": 0.0, "bonds_along_the_face": 0.0, "share_with_under_four_bonds": 0.0}, "largest_force_left_ev_angstrom": 0.346, "quench_ps": 14.1, "structure_from_learned_potential": {"lattice_angstrom": [[10.88, 0.0, 0.0], [0.0, 10.88, 0.0], [0.0, 0.0, 33.389]], "sites_fractional": [["Si", 0.0278, 0.0309, 0.4072], ["Si", 0.234, 0.2337, 0.4035], ["Si", 0.9559, 0.4625, 0.4034], ["Si", 0.2439, 0.743, 0.4081], ["Si", 0.5284, 0.0323, 0.4056], ["Si", 0.755, 0.2357, 0.4126], ["Si", 0.5209, 0.5113, 0.4061], ["Si", 0.7256, 0.7183, 0.4064], ["Si", 0.1183, 0.3735, 0.3657], ["Si", 0.376, 0.1233, 0.3649], ["Si", 0.123, 0.874, 0.3682], ["Si", 0.3737, 0.6211, 0.3674], ["Si", 0.6298, 0.3648, 0.3681], ["Si", 0.8754, 0.1232, 0.3667], ["Si", 0.6253, 0.8737, 0.3683], ["Si", 0.8674, 0.6186, 0.3645], ["Si", 0.997, 0.2473, 0.325], ["Si", 0.2488, 0.996, 0.3261], ["Si", 0.9972, 0.7494, 0.327], ["Si", 0.2479, 0.4985, 0.3264], ["Si", 0.4997, 0.2516, 0.3258], ["Si", 0.7513, 0.9961, 0.3266], ["Si", 0.4981, 0.7503, 0.3269], ["Si", 0.7439, 0.4938, 0.325], ["Si", 0.125, 0.125, 0.2851], ["Si", 0.375, 0.375, 0.2851], ["Si", 0.125, 0.625, 0.2851], ["Si", 0.375, 0.875, 0.2851], ["Si", 0.625, 0.125, 0.2851], ["Si", 0.875, 0.375, 0.2851], ["Si", 0.625, 0.625, 0.2851], ["Si", 0.875, 0.875, 0.2851], ["Si", 0.0, 0.0, 0.2444], ["Si", 0.25, 0.25, 0.2444], ["Si", 0.0, 0.5, 0.2444], ["Si", 0.25, 0.75, 0.2444], ["Si", 0.5, 0.0, 0.2444], ["Si", 0.75, 0.25, 0.2444], ["Si", 0.5, 0.5, 0.2444], ["Si", 0.75, 0.75, 0.2444], ["Si", 0.125, 0.375, 0.2037], ["Si", 0.375, 0.125, 0.2037], ["Si", 0.125, 0.875, 0.2037], ["Si", 0.375, 0.625, 0.2037], ["Si", 0.625, 0.375, 0.2037], ["Si", 0.875, 0.125, 0.2037], ["Si", 0.625, 0.875, 0.2037], ["Si", 0.875, 0.625, 0.2037], ["Si", 0.0, 0.25, 0.1629], ["Si", 0.25, 0.0, 0.1629], ["Si", 0.0, 0.75, 0.1629], ["Si", 0.25, 0.5, 0.1629], ["Si", 0.5, 0.25, 0.1629], ["Si", 0.75, 0.0, 0.1629], ["Si", 0.5, 0.75, 0.1629], ["Si", 0.75, 0.5, 0.1629], ["Si", 0.125, 0.125, 0.1222], ["Si", 0.375, 0.375, 0.1222], ["Si", 0.125, 0.625, 0.1222], ["Si", 0.375, 0.875, 0.1222], ["Si", 0.625, 0.125, 0.1222], ["Si", 0.875, 0.375, 0.1222], ["Si", 0.625, 0.625, 0.1222], ["Si", 0.875, 0.875, 0.1222], ["Si", 0.0013, 0.9997, 0.0829], ["Si", 0.2458, 0.2546, 0.0799], ["Si", 0.0009, 0.4928, 0.0823], ["Si", 0.2565, 0.7485, 0.0816], ["Si", 0.5006, 0.9998, 0.0798], ["Si", 0.7534, 0.2455, 0.0799], ["Si", 0.4977, 0.5006, 0.0794], ["Si", 0.7502, 0.7483, 0.0842], ["Si", 0.1134, 0.3732, 0.0365], ["Si", 0.3729, 0.1294, 0.0404], ["Si", 0.1315, 0.8778, 0.0443], ["Si", 0.3703, 0.6266, 0.0363], ["Si", 0.6282, 0.3732, 0.0403], ["Si", 0.8756, 0.1102, 0.0393], ["Si", 0.6352, 0.8701, 0.0418], ["Si", 0.8728, 0.6197, 0.046], ["Si", 0.0098, 0.2141, 0.9961], ["Si", 0.2283, 0.0206, 0.0015], ["Si", 0.0044, 0.7438, 0.0103], ["Si", 0.2051, 0.5335, 0.9982], ["Si", 0.5121, 0.2401, 0.0003], ["Si", 0.7973, 0.9422, 0.9997], ["Si", 0.5333, 0.7298, 0.0006], ["Si", 0.736, 0.5212, 0.002], ["O", 0.4796, 0.984, 0.4494], ["O", 0.4242, 0.4576, 0.761], ["O", 0.4469, 0.4833, 0.6316], ["B", 0.8129, 0.1423, 0.8562], ["B", 0.1739, 0.2794, 0.637], ["O", 0.4549, 0.3167, 0.9637], ["B", 0.1143, 0.5056, 0.8898], ["O", 0.2869, 0.0088, 0.8375], ["O", 0.8037, 0.7616, 0.4463], ["O", 0.5532, 0.6791, 0.7637], ["B", 0.2612, 0.8873, 0.9288], ["Nb", 0.5217, 0.9001, 0.9112], ["B", 0.4065, 0.8059, 0.636], ["O", 0.7944, 0.4956, 0.6662], ["O", 0.843, 0.0397, 0.5048], ["O", 0.5316, 0.0229, 0.7361], ["B", 0.8518, 0.1964, 0.9274], ["O", 0.2078, 0.5632, 0.6314], ["O", 0.1139, 0.7901, 0.8552], ["O", 0.5024, 0.0065, 0.8497], ["O", 0.6068, 0.127, 0.9914], ["O", 0.2508, 0.349, 0.7376], ["O", 0.5578, 0.054, 0.9274], ["O", 0.947, 0.5543, 0.6195], ["Nb", 0.7648, 0.7787, 0.8422], ["O", 0.1287, 0.7996, 0.7237], ["O", 0.4558, 0.8229, 0.4937], ["O", 0.1129, 0.6268, 0.9021], ["O", 0.5081, 0.2218, 0.5585], ["O", 0.8542, 0.3598, 0.4121], ["O", 0.4207, 0.9287, 0.7886], ["O", 0.8846, 0.1712, 0.8883], ["O", 0.9757, 0.5969, 0.6887], ["O", 0.1551, 0.654, 0.4348], ["O", 0.2481, 0.2924, 0.6695], ["O", 0.9035, 0.8377, 0.9877], ["B", 0.4035, 0.3469, 0.4603], ["O", 0.0115, 0.1789, 0.7731], ["B", 0.8822, 0.9909, 0.6433], ["O", 0.516, 0.8019, 0.9576], ["O", 0.9962, 0.5113, 0.4478], ["O", 0.8187, 0.6542, 0.8869], ["O", 0.906, 0.2232, 0.6891], ["O", 0.8511, 0.1808, 0.8196], ["O", 0.3293, 0.8337, 0.4351], ["O", 0.0492, 0.7457, 0.5576], ["O", 0.2217, 0.3199, 0.6013], ["B", 0.0365, 0.8791, 0.842], ["B", 0.6903, 0.0058, 0.609], ["O", 0.5877, 0.5009, 0.6853], ["B", 0.2205, 0.6024, 0.5198], ["O", 0.0744, 0.9785, 0.821], ["O", 0.6908, 0.1787, 0.6957], ["O", 0.6055, 0.6339, 0.6298], ["O", 0.4431, 0.255, 0.7342], ["B", 0.5709, 0.7136, 0.6004], ["B", 0.2138, 0.2695, 0.708], ["O", 0.2063, 0.0848, 0.7772], ["B", 0.1174, 0.1427, 0.7559], ["O", 0.3047, 0.6704, 0.5004], ["O", 0.7902, 0.2046, 0.4603], ["O", 0.1526, 0.8274, 0.9242], ["B", 0.419, 0.7121, 0.5086], ["B", 0.9424, 0.9827, 0.4886], ["O", 0.4648, 0.4491, 0.4473], ["O", 0.7631, 0.6525, 0.8053], ["B", 0.1275, 0.7455, 0.8934], ["B", 0.9065, 0.5454, 0.6588], ["O", 0.7032, 0.8724, 0.796], ["O", 0.8123, 0.0405, 0.6139], ["O", 0.0988, 0.6415, 0.989], ["B", 0.6632, 0.0951, 0.9539], ["Nb", 0.9976, 0.7702, 0.698], ["B", 0.5437, 0.5422, 0.6494], ["B", 0.1889, 0.0221, 0.8123], ["O", 0.3588, 0.8961, 0.7227], ["O", 0.3537, 0.8696, 0.9009], ["O", 0.6296, 0.1361, 0.4144], ["O", 0.8081, 0.4884, 0.9594], ["O", 0.9953, 0.4514, 0.8896], ["B", 0.3658, 0.8552, 0.6852], ["O", 0.2559, 0.4682, 0.9586], ["O", 0.9722, 0.9848, 0.4494], ["B", 0.4372, 0.95, 0.7487], ["B", 0.617, 0.692, 0.5334], ["O", 0.1414, 0.1717, 0.7164], ["O", 0.6305, 0.8099, 0.8772], ["O", 0.9855, 0.044, 0.6573], ["B", 0.3737, 0.3563, 0.7441], ["Nb", 0.0831, 0.6548, 0.605], ["O", 0.3031, 0.302, 0.4408], ["O", 0.7331, 0.5673, 0.7327], ["B", 0.8068, 0.1852, 0.7099], ["O", 0.6825, 0.6936, 0.4994], ["O", 0.4852, 0.3808, 0.8832], ["Nb", 0.5963, 0.1839, 0.7463], ["O", 0.842, 0.8867, 0.6647], ["B", 0.7672, 0.1349, 0.4928], ["O", 0.6547, 0.732, 0.57], ["B", 0.6043, 0.1427, 0.5512], ["Nb", 0.5853, 0.5072, 0.7738], ["B", 0.4183, 0.8798, 0.4593], ["O", 0.4985, 0.645, 0.531], ["O", 0.0129, 0.9127, 0.5145], ["O", 0.6181, 0.6197, 0.4199], ["O", 0.7044, 0.4139, 0.8803], ["O", 0.7327, 0.1967, 0.9386], ["Nb", 0.8357, 0.499, 0.904], ["O", 0.7049, 0.0762, 0.8601], ["Nb", 0.3399, 0.3588, 0.9189], ["B", 0.7939, 0.7309, 0.4858], ["O", 0.8782, 0.7846, 0.7396], ["B", 0.7116, 0.8746, 0.6679], ["O", 0.1348, 0.1312, 0.4198], ["O", 0.3983, 0.4065, 0.5506], ["O", 0.125, 0.5553, 0.4994], ["O", 0.1223, 0.1178, 0.9876], ["B", 0.4017, 0.9834, 0.8241], ["O", 0.7422, 0.9854, 0.9569], ["O", 0.4429, 0.2853, 0.4936], ["O", 0.5896, 0.1461, 0.8029], ["O", 0.4088, 0.7401, 0.672], ["O", 0.0561, 0.2418, 0.6385], ["O", 0.6507, 0.3528, 0.7594], ["O", 0.2243, 0.5845, 0.561], ["O", 0.891, 0.7305, 0.5112], ["O", 0.2871, 0.956, 0.9617], ["B", 0.0948, 0.576, 0.4599], ["O", 0.665, 0.8186, 0.7003], ["O", 0.0619, 0.7812, 0.6398], ["O", 0.6428, 0.9243, 0.6376], ["O", 0.46, 0.7748, 0.6008], ["B", 0.4528, 0.3048, 0.5335], ["O", 0.3481, 0.914, 0.648], ["O", 0.6209, 0.0504, 0.5793], ["B", 0.7096, 0.5224, 0.6951], ["B", 0.9866, 0.1705, 0.6629], ["O", 0.5762, 0.4879, 0.8291], ["O", 0.2162, 0.4437, 0.8823], ["B", 0.892, 0.1702, 0.782], ["O", 0.6297, 0.6197, 0.9888], ["O", 0.9446, 0.238, 0.9525], ["B", 0.9838, 0.7985, 0.5273], ["Nb", 0.3141, 0.4641, 0.5968], ["O", 0.2788, 0.2153, 0.9145], ["O", 0.9116, 0.8675, 0.8484], ["B", 0.5842, 0.425, 0.865], ["B", 0.6026, 0.0775, 0.8362], ["O", 0.6704, 0.162, 0.5176], ["Nb", 0.7087, 0.7566, 0.7535], ["O", 0.8065, 0.1548, 0.7511]]}, "structure_after_r2scan": {"lattice_angstrom": [[10.88, 0.0, 0.0], [0.0, 10.88, 0.0], [0.0, 0.0, 33.389]], "sites_fractional": [["Si", 0.0295, 0.0332, 0.4072], ["Si", 0.2354, 0.2354, 0.4042], ["Si", 0.9602, 0.465, 0.4027], ["Si", 0.2554, 0.7468, 0.4069], ["Si", 0.53, 0.0387, 0.4038], ["Si", 0.7584, 0.2406, 0.411], ["Si", 0.5205, 0.5133, 0.405], ["Si", 0.7236, 0.7202, 0.4063], ["Si", 0.1212, 0.3745, 0.3658], ["Si", 0.376, 0.1276, 0.3644], ["Si", 0.1259, 0.8756, 0.3691], ["Si", 0.3768, 0.6225, 0.3659], ["Si", 0.6302, 0.3688, 0.3677], ["Si", 0.8792, 0.1246, 0.3663], ["Si", 0.6254, 0.8761, 0.3685], ["Si", 0.8694, 0.6227, 0.3654], ["Si", 0.9995, 0.249, 0.3249], ["Si", 0.2498, 0.9977, 0.3261], ["Si", 0.9996, 0.7512, 0.3272], ["Si", 0.2488, 0.4992, 0.3259], ["Si", 0.5014, 0.2537, 0.3254], ["Si", 0.7527, 0.9976, 0.3266], ["Si", 0.5008, 0.7521, 0.3263], ["Si", 0.7464, 0.497, 0.3252], ["Si", 0.125, 0.125, 0.2851], ["Si", 0.375, 0.375, 0.2851], ["Si", 0.125, 0.625, 0.2851], ["Si", 0.375, 0.875, 0.2851], ["Si", 0.625, 0.125, 0.2851], ["Si", 0.875, 0.375, 0.2851], ["Si", 0.625, 0.625, 0.2851], ["Si", 0.875, 0.875, 0.2851], ["Si", 0.0, 0.0, 0.2444], ["Si", 0.25, 0.25, 0.2444], ["Si", 0.0, 0.5, 0.2444], ["Si", 0.25, 0.75, 0.2444], ["Si", 0.5, 0.0, 0.2444], ["Si", 0.75, 0.25, 0.2444], ["Si", 0.5, 0.5, 0.2444], ["Si", 0.75, 0.75, 0.2444], ["Si", 0.125, 0.375, 0.2037], ["Si", 0.375, 0.125, 0.2037], ["Si", 0.125, 0.875, 0.2037], ["Si", 0.375, 0.625, 0.2037], ["Si", 0.625, 0.375, 0.2037], ["Si", 0.875, 0.125, 0.2037], ["Si", 0.625, 0.875, 0.2037], ["Si", 0.875, 0.625, 0.2037], ["Si", 0.0, 0.25, 0.1629], ["Si", 0.25, 0.0, 0.1629], ["Si", 0.0, 0.75, 0.1629], ["Si", 0.25, 0.5, 0.1629], ["Si", 0.5, 0.25, 0.1629], ["Si", 0.75, 0.0, 0.1629], ["Si", 0.5, 0.75, 0.1629], ["Si", 0.75, 0.5, 0.1629], ["Si", 0.125, 0.125, 0.1222], ["Si", 0.375, 0.375, 0.1222], ["Si", 0.125, 0.625, 0.1222], ["Si", 0.375, 0.875, 0.1222], ["Si", 0.625, 0.125, 0.1222], ["Si", 0.875, 0.375, 0.1222], ["Si", 0.625, 0.625, 0.1222], ["Si", 0.875, 0.875, 0.1222], ["Si", 0.0009, 0.9995, 0.0824], ["Si", 0.2461, 0.2552, 0.0809], ["Si", 0.0001, 0.4943, 0.0826], ["Si", 0.2559, 0.749, 0.0813], ["Si", 0.501, 0.0001, 0.0806], ["Si", 0.7535, 0.2457, 0.0797], ["Si", 0.4981, 0.502, 0.0793], ["Si", 0.752, 0.7467, 0.0847], ["Si", 0.1169, 0.3768, 0.038], ["Si", 0.3732, 0.1308, 0.0417], ["Si", 0.1323, 0.8792, 0.0433], ["Si", 0.3696, 0.6268, 0.0357], ["Si", 0.6317, 0.378, 0.0399], ["Si", 0.8754, 0.1106, 0.0382], ["Si", 0.6362, 0.8697, 0.0434], ["Si", 0.8744, 0.6213, 0.0451], ["Si", 0.0177, 0.2197, 0.9996], ["Si", 0.2306, 0.0252, 0.0022], ["Si", 0.0046, 0.7461, 0.0093], ["Si", 0.204, 0.5343, 0.9973], ["Si", 0.5099, 0.2456, 0.0027], ["Si", 0.7939, 0.9401, 1.0], ["Si", 0.5348, 0.7308, 0.0027], ["Si", 0.7376, 0.5265, 0.0006], ["O", 0.4766, 0.0022, 0.4485], ["O", 0.425, 0.5273, 0.7716], ["O", 0.4509, 0.5164, 0.6382], ["B", 0.8086, 0.2238, 0.8599], ["B", 0.1731, 0.3267, 0.6483], ["O", 0.4528, 0.3205, 0.9654], ["B", 0.1398, 0.5198, 0.8884], ["O", 0.308, 0.0216, 0.8375], ["O", 0.7899, 0.7642, 0.4489], ["O", 0.5527, 0.7405, 0.7701], ["B", 0.275, 0.9034, 0.9277], ["Nb", 0.536, 0.9207, 0.9183], ["B", 0.3958, 0.8099, 0.6408], ["O", 0.809, 0.5317, 0.677], ["O", 0.8225, 0.0336, 0.5019], ["O", 0.5361, 0.1024, 0.7326], ["B", 0.858, 0.2333, 0.9333], ["O", 0.2293, 0.6319, 0.6334], ["O", 0.1145, 0.7967, 0.8523], ["O", 0.5222, 0.0458, 0.8489], ["O", 0.6042, 0.1312, 0.9937], ["O", 0.248, 0.4185, 0.7505], ["O", 0.563, 0.0829, 0.927], ["O", 0.9706, 0.5672, 0.6315], ["Nb", 0.7785, 0.8026, 0.8489], ["O", 0.1327, 0.8695, 0.7207], ["O", 0.3928, 0.8898, 0.5007], ["O", 0.1672, 0.6399, 0.8977], ["O", 0.5213, 0.2609, 0.5609], ["O", 0.8582, 0.3642, 0.4134], ["O", 0.4464, 0.9874, 0.7848], ["O", 0.8731, 0.2652, 0.8926], ["O", 0.9854, 0.6486, 0.6973], ["O", 0.1752, 0.6561, 0.4358], ["O", 0.2156, 0.379, 0.6825], ["O", 0.9014, 0.8386, 0.9862], ["B", 0.3957, 0.3587, 0.4621], ["O", 0.0156, 0.2108, 0.7878], ["B", 0.8669, 0.0258, 0.6489], ["O", 0.5144, 0.8133, 0.9615], ["O", 0.0106, 0.5153, 0.446], ["O", 0.8272, 0.6652, 0.8874], ["O", 0.9191, 0.2714, 0.6911], ["O", 0.8423, 0.2709, 0.8236], ["O", 0.3468, 0.8325, 0.4337], ["O", 0.0053, 0.7351, 0.5596], ["O", 0.2258, 0.3673, 0.6133], ["B", 0.0466, 0.8993, 0.8451], ["B", 0.6804, 0.0417, 0.6125], ["O", 0.598, 0.5339, 0.6901], ["B", 0.1946, 0.6297, 0.5242], ["O", 0.091, 0.0018, 0.8273], ["O", 0.7003, 0.2652, 0.7015], ["O", 0.6134, 0.6607, 0.6327], ["O", 0.4419, 0.3279, 0.7432], ["B", 0.5596, 0.7218, 0.6016], ["B", 0.2008, 0.3441, 0.7215], ["O", 0.2122, 0.1222, 0.784], ["B", 0.1211, 0.1899, 0.7676], ["O", 0.2386, 0.7422, 0.5135], ["O", 0.7882, 0.2081, 0.4594], ["O", 0.1674, 0.846, 0.9193], ["B", 0.3578, 0.7769, 0.5141], ["B", 0.923, 0.9745, 0.4863], ["O", 0.4618, 0.4533, 0.4462], ["O", 0.7575, 0.6849, 0.8082], ["B", 0.15, 0.7583, 0.8897], ["B", 0.9217, 0.5812, 0.67], ["O", 0.7231, 0.9119, 0.8031], ["O", 0.7987, 0.0847, 0.621], ["O", 0.0979, 0.6435, 0.9868], ["B", 0.6638, 0.1032, 0.957], ["Nb", 0.9986, 0.826, 0.6988], ["B", 0.553, 0.5714, 0.6544], ["B", 0.2038, 0.0459, 0.8168], ["O", 0.3788, 0.9571, 0.7194], ["O", 0.373, 0.8924, 0.9014], ["O", 0.6328, 0.141, 0.4124], ["O", 0.8091, 0.4951, 0.9567], ["O", 0.0134, 0.4877, 0.8899], ["B", 0.3716, 0.8871, 0.6874], ["O", 0.2496, 0.4664, 0.9573], ["O", 0.9682, 0.9906, 0.4493], ["B", 0.4547, 0.0161, 0.7454], ["B", 0.5666, 0.7268, 0.5298], ["O", 0.1394, 0.2392, 0.7302], ["O", 0.6449, 0.842, 0.8819], ["O", 0.9682, 0.0718, 0.6671], ["B", 0.372, 0.4273, 0.7555], ["Nb", 0.0782, 0.6836, 0.6084], ["O", 0.3029, 0.3, 0.4426], ["O", 0.7307, 0.6257, 0.7374], ["B", 0.817, 0.2552, 0.7141], ["O", 0.628, 0.7454, 0.4952], ["O", 0.492, 0.4001, 0.8854], ["Nb", 0.599, 0.26, 0.7514], ["O", 0.8287, 0.914, 0.665], ["B", 0.7588, 0.1389, 0.4911], ["O", 0.622, 0.7309, 0.5666], ["B", 0.6054, 0.171, 0.5515], ["Nb", 0.5863, 0.5788, 0.7863], ["B", 0.4034, 0.9093, 0.4603], ["O", 0.4439, 0.6966, 0.5283], ["O", 0.9817, 0.8921, 0.5114], ["O", 0.6195, 0.6185, 0.4197], ["O", 0.7064, 0.4388, 0.8759], ["O", 0.7498, 0.1962, 0.9464], ["Nb", 0.8468, 0.5045, 0.9021], ["O", 0.7158, 0.1386, 0.8622], ["Nb", 0.3459, 0.3605, 0.9191], ["B", 0.7517, 0.7489, 0.4872], ["O", 0.8822, 0.8445, 0.7412], ["B", 0.6986, 0.9109, 0.6711], ["O", 0.1361, 0.1327, 0.4206], ["O", 0.4068, 0.4429, 0.5584], ["O", 0.1393, 0.5541, 0.4983], ["O", 0.1266, 0.123, 0.9869], ["B", 0.425, 0.0205, 0.823], ["O", 0.7242, 0.9795, 0.9577], ["O", 0.4231, 0.3184, 0.5], ["O", 0.5989, 0.1968, 0.8045], ["O", 0.4274, 0.7723, 0.6793], ["O", 0.0855, 0.2392, 0.6459], ["O", 0.6481, 0.4221, 0.7697], ["O", 0.2015, 0.5942, 0.564], ["O", 0.8329, 0.7329, 0.518], ["O", 0.2952, 0.9671, 0.962], ["B", 0.1093, 0.5776, 0.4587], ["O", 0.6564, 0.8716, 0.7061], ["O", 0.0448, 0.8177, 0.6385], ["O", 0.6304, 0.9579, 0.6398], ["O", 0.4427, 0.7711, 0.6052], ["B", 0.4531, 0.3408, 0.5382], ["O", 0.3238, 0.9125, 0.6488], ["O", 0.6191, 0.0798, 0.5803], ["B", 0.7154, 0.5658, 0.7023], ["B", 0.9933, 0.1973, 0.6691], ["O", 0.561, 0.5579, 0.8414], ["O", 0.2265, 0.4387, 0.8798], ["B", 0.8953, 0.2375, 0.789], ["O", 0.6299, 0.6233, 0.9868], ["O", 0.9577, 0.2614, 0.9564], ["B", 0.9395, 0.7886, 0.529], ["Nb", 0.3181, 0.5072, 0.6022], ["O", 0.2964, 0.2143, 0.9103], ["O", 0.9231, 0.8955, 0.8545], ["B", 0.5823, 0.4631, 0.8686], ["B", 0.6151, 0.1263, 0.8379], ["O", 0.6657, 0.1769, 0.5164], ["Nb", 0.7171, 0.8092, 0.7586], ["O", 0.8195, 0.2298, 0.7554]]}, "definitions": "The barrier for holes is the channel's valence edge less the insulator's, and that for electrons is the insulator's conduction edge less the channel's. By our own rule, the glass's valence edge passes over one filled level for every 20 anions, which in oxides usually puts it 0.2 to 0.7 eV under the highest, and with nitrogen can put it further. Its conduction edge passes over up to as many empty levels that are spread over fewer than ten atoms.", "notes_on_the_results": {"why_null": "Most of this design's stacks have no gap, so charge can cross their interfaces and pin the line-up. The mean barriers are left null, as are those of each stack with no gap."}, "run_times": ["r²SCAN and HSE06 on the channel's crystal in our DFT code (8 atoms): 26 s on 16 vCPUs (Intel Xeon).", "melt, quench and vibrations of the glass with PET-MAD, 6 runs (119 atoms): 2,079 to 3,097 s each on 4 vCPUs (AMD EPYC, Intel Xeon).", "r²SCAN relaxation of the glass in our DFT code, 6 runs (119 atoms): 499 to 1,182 s each on 16 vCPUs (AMD EPYC, Intel Xeon).", "levels of the glass in our DFT code, once with HSE06 and twice with dielectric-dependent PBE0, 6 runs (119 atoms): 272 to 757 s each on 16 vCPUs (AMD EPYC, Intel Xeon).", "melt and quench of the insulator on the channel with PET-MAD, 10 runs (239 atoms): 668 to 5,794 s each on 16 vCPUs (AMD EPYC, Intel Xeon).", "r²SCAN relaxation of the stack in our DFT code, 10 runs (239 atoms): 198 to 500 s each on 16 vCPUs (AMD EPYC, Intel Xeon)."]}